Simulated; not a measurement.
{"formula": "CaB2S4", "space_group": "Cccm", "property": "refractive index and optical absorption", "method": {"name": "r²SCAN by independent particles, moved to HSE06's gap, without excitons, local fields, phonons or spin–orbit coupling", "program": "dft", "known_error": "In our tests on 54 crystals with direct gaps over 1.2 eV, it missed the refractive index measured below the gap by 3% on average, while Abbe numbers were about a quarter too high, and absorption near the edge was often only half the measured."}, "notes": ["The onsets share the error of HSE06's gap. In our tests on 150 semiconductors to which it gave 1 to 4 eV, HSE06 missed the measured gap by 0.3 eV on average, and was up to about 1 eV too narrow in ionic ones.", "Coordinates of k are in the reciprocal axes of the conventional cell.", "The remaining notes are on the crystal's structure and ground state.", "The gap in r²SCAN is typically 20 to 30% too narrow, by our tests."], "values": {"refractive_index_at_long_wavelengths": 2.23, "electronic_permittivity": 4.99, "refractive_index_at_589_nm": 2.3, "refractive_index_at_589_nm_by_polarisation": {"along a": 2.42, "along b": 2.24, "along c": 2.24}, "birefringence_at_long_wavelengths": 0.156, "birefringence_at_589_nm": 0.173, "abbe_number": 26, "onset_of_direct_absorption_at_1_per_μm_eV": 4.61, "onset_above_band_gap_eV": 1.35, "onset_of_direct_absorption_at_10_per_μm_eV": 5.01, "direct_absorption_at_589_nm_per_μm": 0, "efficiency_of_an_ideal_solar_cell_0.5_μm_thick_by_direct_absorption_percent": 0.0}, "structure": {"cell": {"a": 5.179, "b": 9.852, "c": 9.879}, "sites": [["Ca", "4a", 0, 0, 0.25], ["B", "8l", 0.0004, 0.2549, 0], ["S", "8k", 0.25, 0.25, 0.1454], ["S", "8l", 0.2427, 0.8955, 0]], "relaxed_in": "r²SCAN", "starting_structure": "a guess, made by putting other elements into another crystal's structure, and relaxing or resizing it with learned potentials"}, "ground_state": {"method": "r²SCAN", "program": "dft", "energy_above_hull_meV_per_atom": 0, "magnetic_order": "none"}, "notes_on_the_results": {"notes": ["Every transition is moved up by 0.76 eV, which makes the least direct gap 3.30 eV, as in HSE06. The band gap in HSE06 is 3.26 eV, and without phonons nothing is absorbed between the two.", "The transition across r²SCAN's least direct gap, at the zone-boundary point k = (0, 1, 0), is forbidden or nearly so: its Kane energy 2|p|²/m is under 0.01 eV. The first transition at that point whose mean Kane energy is 1 eV or more lies 2.29 eV higher.", "Direct absorption that is under 1 per μm, but can still matter in a thick piece, begins at the least direct gap of 3.30 eV.", "The polarisations' onsets lie close together: their spread, from where one reaches 1 per μm to where all do, is 0.01 eV.", "Up to 10 eV, the mean ε₂, smoothed, has peaks of 9.1 at 6.6 eV and 9.4 at 7.6 eV."]}, "run_times": {"this_property": ["HSE06 single point with band energies (14 atoms, 75 k-points, bands at 2 k-points): 20 s on 16 vCPUs (AMD EPYC).", "r²SCAN single point with independent-particle optics, 2 runs (14 atoms, 81 k-points): 12 s (1 k-point for the optics, 35 empty bands) and 2.6 min (61 empty bands) on 4 vCPUs (AMD EPYC).", "Together these used 16 vCPU-minutes."]}}